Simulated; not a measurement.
{"reaction": "Sc(dmap)3 + H2O → Sc(OH)(dmap)2 + Hdmap", "what": "Exchange of dmap in tris(1-dimethylamino-2-propoxo)scandium with H2O, in the gas", "ligands": {"dmap": "1-dimethylamino-2-propoxo", "OH": "hydroxo"}, "about": "Each species is calculated as one uncharged molecule in vacuum, in its lowest form found, whatever its form in a real solid, liquid or vapour. Molecules are chosen to fill series, and some have never been made.", "series": ["Exchange of dmap in M(dmap)3 with H2O, in the gas", "Exchange of X in ScX3 with H2O, in the gas"], "method": {"program": "The DFT code, in Gaussian basis sets, with all electrons and scalar relativity (X2C).", "structures": "Shapes, conformers and spins were searched with the learned potential OrbMol-v2. The lowest few of each spin were then relaxed in PBE0-D3(BJ), which also gave the harmonic vibrations. That used x2c-TZVPPall on C and H, and the energies' basis on other atoms.", "energies": "Single points on those structures, each with a search for lower electronic states, in x2c-TZVPPall (quadruple zeta from K on) with added diffuse functions, and with no counterpoise correction. Open shells are unrestricted, and so is a singlet where that lowers it. Each species has the spin that is lowest in ωB97M-V, which is the main method. ωB97M(2) is a double hybrid.", "thermal_terms": "An ideal gas at 1 bar, of rigid rotors with PBE0-D3(BJ)'s unscaled harmonic vibrations. The entropy of modes under about 100 cm⁻¹ is damped by Grimme's formula. Only one conformer counts, so entropies and free energies of floppy molecules are rough. All the methods share these terms, and the spin–orbit shift.", "charges_and_bond_orders": "Intrinsic charges and spin populations come from the DFT code's own form of intrinsic atomic orbitals, and bond orders are Wiberg–Mayer indices in similar orbitals.", "spin_orbit_coupling": "Only degenerate radicals' first-order lowering is counted, from their PBE0 orbitals, or for a free atom from the DFT code's built-in PBE atom."}, "check_against_measurements": "This reaction counts as unchecked, as the check had too few cases like it. On 30 measured exchange enthalpies (nearly all the mean, per ligand, of replacing all of a centre's halides, methyls or hydrides with HF or water), ωB97M-V is off by a mean of 5 kJ/mol (11%), and passes the marks that were set beforehand.", "check_of_the_search": "Of 139 random reactions that were searched again, with 2.5 times the effort and other random starts, 0 of 263 species and 2 of 32 saddles came out over 4 kJ/mol lower. The largest fall in a barrier was 41 kJ/mol (13%). The reaction enthalpies moved by a mean of 0.1 kJ/mol (0.04%). That leaves out 1 whose repeat hadn't ended.", "products_less_reactants": {"enthalpy_at_298_K_kJ_per_mol": {"ωB97M-V": 14.6, "PBE0-D3(BJ)": 10.4, "r²SCAN-D4": 9.6, "ωB97M(2)": 12.9}, "agreement": "The 4 values agree on its sign. They span 5 kJ/mol, or 34% of ωB97M-V's.", "its_parts_kJ_per_mol": {"ωB97M-V electronic energy": 15.6, "spin–orbit shift": 0.0, "PBE0-D3(BJ) zero-point energy": 0.1, "heating to 298 K": -1.0}, "PBE0-D3(BJ)_entropy_at_298_K_J_per_mol_K": 77, "ωB97M-V_Gibbs_energy_at_1_bar_kJ_per_mol": {"298 K": -8, "500 K": -24, "700 K": -40}, "D3(BJ)_dispersion's_part_of_PBE0's_value_kJ_per_mol": 34.4}, "barrier": {"path": "One step, in the reactant's spin, in which one molecule of the co-reactant binds to the centre, and passes a hydrogen to the leaving ligand's donor atom. No other mechanism was searched, and one may be faster. Any complex of the two reactants isn't calculated here. Where a Lewis acid meets a base such as NH3 or H2O, the barrier from their complex can be higher by 100 kJ/mol or more.", "search": "It's the lowest found in 32 tries with the learned potential OrbMol-v2, refined in PBE0-D3(BJ). Only the potential's own saddle, which lies close by, was followed downhill to both sides.", "check_against_measurements": "This kind of step is unchecked, as the check had no such case. A check on 9 measured activation energies (of β-hydride elimination from alkyls of B, Al and Ga, and of the decay of SiH4, Si2H6 and GeH4) missed its marks, as only 5 gave a saddle in PBE0. With ωB97M-V added for such saddles, 9 of the same cases give one, and ωB97M-V is off by a mean of 10 kJ/mol (6.3%), and most on Si2H6, whose saddle lies under its products. Its changes between like molecules are 83% off, and too few are clear for a verdict.", "notes": ["The saddle lies below the separate reactants, which first bind to each other.", "In enthalpy the saddle lies below the separate products, so parting those takes more than this barrier."], "from_the_separate_reactants_to_the_saddle_without_tunnelling": {"enthalpy_at_298_K_kJ_per_mol": {"ωB97M-V": -23.7, "PBE0-D3(BJ)": -19.8, "r²SCAN-D4": -25.9, "ωB97M(2)": -21.0}, "agreement": "The 4 values agree on its sign. They span 6 kJ/mol, or 26% of ωB97M-V's.", "its_parts_kJ_per_mol": {"ωB97M-V electronic energy": -23.6, "spin–orbit shift": 0.0, "PBE0-D3(BJ) zero-point energy": 6.8, "heating to 298 K": -7.0}, "PBE0-D3(BJ)_entropy_at_298_K_J_per_mol_K": -173, "ωB97M-V_Gibbs_energy_at_1_bar_kJ_per_mol": {"298 K": 28, "500 K": 62, "700 K": 96}, "D3(BJ)_dispersion's_part_of_PBE0's_value_kJ_per_mol": -14.1}, "saddle_in_PBE0-D3(BJ)": {"imaginary_wavenumber_cm⁻¹": 65, "breaking": [{"bond": "O–H", "length_Å": 1.359, "order": 0.3}, {"bond": "Sc–O", "length_Å": 2.324, "order": 0.25}], "forming": [{"bond": "O–H", "length_Å": 1.077, "order": 0.54}, {"bond": "Sc–O", "length_Å": 2.179, "order": 0.38}], "moving_hydrogen's_intrinsic_charge_e": 0.36, "centre's_intrinsic_charge_e": 1.4, "atoms_Å": "Sc 0.000 0.000 0.000; O -0.373 -1.965 1.184; C -0.245 -3.240 0.602; C -1.537 -4.031 0.716; C 0.351 -3.124 -0.801; N -0.172 -2.047 -1.644; C 0.715 -1.945 -2.801; C -1.528 -2.319 -2.112; H 0.510 -3.787 1.181; H -1.430 -5.014 0.253; H -2.377 -3.518 0.249; H -1.781 -4.175 1.769; H 0.267 -4.092 -1.322; H 1.416 -2.917 -0.685; H 0.340 -1.194 -3.491; H 0.777 -2.905 -3.335; H 1.703 -1.631 -2.473; H -2.241 -2.210 -1.301; H -1.789 -1.587 -2.876; H -1.603 -3.321 -2.558; O 1.694 0.229 -1.019; C 2.909 0.603 -0.473; C 3.517 1.796 -1.190; C 2.725 0.916 1.011; N 1.847 -0.076 1.630; C 2.512 -1.369 1.710; C 1.447 0.344 2.966; H 3.631 -0.229 -0.567; H 3.649 1.568 -2.249; H 4.491 2.062 -0.771; H 2.860 2.665 -1.107; H 3.691 0.968 1.536; H 2.226 1.882 1.107; H 1.848 -2.084 2.190; H 3.443 -1.298 2.290; H 2.756 -1.730 0.712; H 2.316 0.439 3.632; H 0.764 -0.397 3.384; H 0.927 1.297 2.895; O -0.325 1.684 0.945; C -0.787 2.858 0.383; C -0.138 4.077 1.020; C -0.501 2.830 -1.111; N -0.939 1.567 -1.714; C -0.360 1.454 -3.046; C -2.393 1.532 -1.822; H -1.877 2.952 0.535; H -0.521 5.007 0.592; H 0.945 4.048 0.874; H -0.336 4.083 2.092; H 0.581 2.891 -1.248; H -0.961 3.683 -1.634; H 0.719 1.336 -2.960; H -0.774 0.581 -3.551; H -0.594 2.337 -3.657; H -2.712 0.566 -2.208; H -2.850 1.658 -0.845; H -2.752 2.328 -2.492; O -2.076 -0.591 0.299; H -1.326 -1.525 0.943; H -2.547 -0.001 0.887"}}, "rates": {"method": "Transition-state theory for this one path, with no tunnelling or recrossing, for a free precursor molecule in 100 Pa of the co-reactant. It's capped where the step or its reverse would outrun the collisions of hard spheres 5 Å across. Where the two bind by over about 90 kJ/mol, most of the precursor can be held as their complex, and reacts more slowly than this. It's the forward rate alone, in the high-pressure limit, so a small molecule at a reactor's pressure can be far slower, and a surface far faster. The rates aren't checked against measurements, and an error of 10 kJ/mol changes one 8-fold at 300 °C. The methods share their entropies, whose error can be tenfold too, and isn't in the spread.", "200 °C": {"log10_of_the_rate_per_s": {"ωB97M-V": 3.6, "PBE0-D3(BJ)": 3.2, "r²SCAN-D4": 3.9, "ωB97M(2)": 3.3}, "spread_across_methods_in_powers_of_ten": 0.7, "in_ωB97M-V": {"set_by": "the saddle", "ΔH_kJ_per_mol": -24, "log10_of_the_prefactor_of_exp(−ΔH/RT)_per_s": 0.9}}, "300 °C": {"log10_of_the_rate_per_s": {"ωB97M-V": 3.3, "PBE0-D3(BJ)": 2.9, "r²SCAN-D4": 3.5, "ωB97M(2)": 3.0}, "spread_across_methods_in_powers_of_ten": 0.6, "in_ωB97M-V": {"set_by": "the saddle", "ΔH_kJ_per_mol": -24, "log10_of_the_prefactor_of_exp(−ΔH/RT)_per_s": 1.0}}, "400 °C": {"log10_of_the_rate_per_s": {"ωB97M-V": 3.0, "PBE0-D3(BJ)": 2.7, "r²SCAN-D4": 3.2, "ωB97M(2)": 2.8}, "spread_across_methods_in_powers_of_ten": 0.5, "in_ωB97M-V": {"set_by": "the saddle", "ΔH_kJ_per_mol": -24, "log10_of_the_prefactor_of_exp(−ΔH/RT)_per_s": 1.2}}}, "species": [{"species": "Sc(dmap)3", "name": "tris(1-dimethylamino-2-propoxo)scandium", "formula": "C15H36N3O3Sc", "spin": "singlet", "starts_relaxed": {"by the learned potential": 32, "by DFT, until clearly higher": 2}, "in_PBE0-D3(BJ)": {"bonds_to_the_centre": [{"ligand": "dmap", "count": 1, "binds": "by 2 of its 2 possible donor atoms", "distances_Å": {"Sc–O": 1.968, "Sc–N": 2.598}, "sum_of_those_bonds'_orders": 0.89, "ligand's_intrinsic_charge_e": -0.47}, {"ligand": "dmap", "count": 1, "binds": "by 2 of its 2 possible donor atoms", "distances_Å": {"Sc–O": 1.993, "Sc–N": 2.387}, "sum_of_those_bonds'_orders": 0.91, "ligand's_intrinsic_charge_e": -0.45}, {"ligand": "dmap", "count": 1, "binds": "by 2 of its 2 possible donor atoms", "distances_Å": {"Sc–O": 1.967, "Sc–N": 2.468}, "sum_of_those_bonds'_orders": 0.94, "ligand's_intrinsic_charge_e": -0.43}], "angles_degrees": {"N–Sc–N": [88, 119, 144], "N–Sc–O": [70, 73, 74, 83, 86, 88, 124, 154], "O–Sc–O": [105, 113, 136]}, "centre's_charge_e": {"intrinsic": 1.35, "Bader": 2.09}, "dipole_moment_D": 2.67, "highest_filled_level_eV": -6.31, "orbital_gap_eV": 6.02, "zero_point_energy_kJ_per_mol": 1361.5, "entropy_at_298_K_J_per_mol_K": 726, "strongest_harmonic_infrared_bands_[cm⁻¹,km/mol]": [[584, 255], [1186, 344], [2989, 200], [2997, 316], [3110, 162]], "atoms_Å": "Sc 0.000 0.000 0.000; O -0.777 -1.559 0.917; C -0.625 -2.893 0.616; C -1.938 -3.659 0.736; C 0.092 -3.029 -0.740; N -0.255 -1.963 -1.683; C 0.698 -1.974 -2.786; C -1.603 -2.150 -2.196; H 0.055 -3.378 1.342; H -1.798 -4.720 0.514; H -2.712 -3.267 0.077; H -2.303 -3.568 1.760; H -0.081 -4.017 -1.196; H 1.167 -2.942 -0.564; H 0.438 -1.201 -3.508; H 0.706 -2.946 -3.302; H 1.692 -1.746 -2.407; H -2.332 -1.973 -1.409; H -1.790 -1.450 -3.009; H -1.749 -3.168 -2.587; O 1.653 0.378 -1.047; C 2.856 0.762 -0.484; C 3.413 2.019 -1.132; C 2.663 0.985 1.018; N 1.795 -0.053 1.572; C 2.455 -1.350 1.573; C 1.359 0.281 2.922; H 3.610 -0.034 -0.624; H 3.560 1.853 -2.200; H 4.371 2.310 -0.692; H 2.710 2.848 -1.009; H 3.626 1.024 1.551; H 2.151 1.938 1.169; H 1.771 -2.099 1.968; H 3.361 -1.335 2.195; H 2.739 -1.629 0.559; H 2.211 0.334 3.614; H 0.663 -0.484 3.268; H 0.834 1.233 2.900; O -0.644 1.559 1.012; C -1.094 2.746 0.476; C -0.410 3.953 1.099; C -0.851 2.723 -1.027; N -1.228 1.424 -1.599; C -0.784 1.382 -2.986; C -2.671 1.230 -1.514; H -2.178 2.859 0.658; H -0.786 4.891 0.682; H 0.668 3.905 0.928; H -0.585 3.960 2.176; H 0.219 2.849 -1.210; H -1.387 3.535 -1.544; H 0.304 1.417 -3.010; H -1.116 0.458 -3.457; H -1.195 2.223 -3.562; H -2.947 0.297 -2.003; H -2.979 1.177 -0.471; H -3.214 2.051 -2.002"}}, {"species": "H2O", "name": "water", "formula": "H2O", "smiles": "O", "spin": "singlet"}, {"species": "Sc(OH)(dmap)2", "name": "bis(1-dimethylamino-2-propoxo)(hydroxo)scandium", "formula": "C10H25N2O3Sc", "spin": "singlet", "starts_relaxed": {"by the learned potential": 32, "by DFT, until clearly higher": 2}, "in_PBE0-D3(BJ)": {"bonds_to_the_centre": [{"ligand": "OH", "count": 1, "distances_Å": {"Sc–O": 1.906}, "bond_order": 0.84, "relaxed_force_constant_N_per_m": 297, "ligand's_intrinsic_charge_e": -0.53}, {"ligand": "dmap", "count": 2, "binds": "by 2 of its 2 possible donor atoms", "distances_Å": {"Sc–O": 1.967, "Sc–N": 2.347}, "sum_of_those_bonds'_orders": 0.95, "ligand's_intrinsic_charge_e": -0.42}], "angles_degrees": {"N–Sc–N": [157], "N–Sc–O": [77, 91, 102], "O–Sc–O": [115, 123]}, "centre's_charge_e": {"intrinsic": 1.38, "Bader": 2.1}, "dipole_moment_D": 0.17, "highest_filled_level_eV": -6.49, "orbital_gap_eV": 6.26, "zero_point_energy_kJ_per_mol": 938.7, "entropy_at_298_K_J_per_mol_K": 613, "strongest_harmonic_infrared_bands_[cm⁻¹,km/mol]": [[318, 190], [663, 265], [1181, 263], [2932, 156], [3002, 306]], "atoms_Å": "Sc 0.000 0.000 0.000; O 1.490 -0.446 1.102; H 2.236 -0.666 1.646; O 0.110 1.328 -1.446; C -0.495 2.570 -1.362; C -1.286 2.897 -2.616; C -1.415 2.603 -0.139; N -0.772 1.969 1.018; C 0.356 2.756 1.503; C -1.737 1.746 2.088; H 0.273 3.355 -1.243; H -2.063 2.144 -2.773; H -0.625 2.890 -3.482; H -1.761 3.880 -2.551; H -2.310 2.016 -0.363; H -1.731 3.629 0.106; H 0.818 2.242 2.345; H 0.032 3.756 1.823; H 1.104 2.861 0.719; H -1.242 1.255 2.927; H -2.168 2.693 2.441; H -2.529 1.092 1.725; O -1.767 -0.834 0.223; C -2.279 -1.743 -0.687; C -3.708 -1.407 -1.074; C -1.392 -1.766 -1.934; N 0.030 -1.747 -1.567; C 0.433 -2.991 -0.920; C 0.863 -1.485 -2.735; H -2.286 -2.755 -0.244; H -4.342 -1.409 -0.186; H -4.114 -2.127 -1.790; H -3.749 -0.410 -1.520; H -1.580 -0.855 -2.510; H -1.614 -2.630 -2.578; H 0.285 -3.850 -1.588; H -0.147 -3.146 -0.011; H 1.485 -2.928 -0.644; H 0.740 -2.267 -3.496; H 0.597 -0.516 -3.153; H 1.910 -1.455 -2.434"}}, {"species": "Hdmap", "name": "1-dimethylamino-2-propanol", "formula": "C5H13NO", "smiles": "C[C@H](O)CN(C)C", "spin": "singlet"}], "run_times": ["search over shapes, conformers and spins, with the learned potential OrbMol-v2, 4 runs (3 to 58 atoms): 13 to 1,026 s each on 4 vCPUs (AMD EPYC).", "PBE0-D3(BJ) relaxations and vibrations, in the DFT code (58 atoms): 1,003 s on 32 vCPUs (AMD EPYC).", "single points in four functionals, with PBE0's charges and bond orders, in the DFT code, 2 runs (58 to 61 atoms): 454 to 720 s each on 32 vCPUs (AMD EPYC).", "PBE0-D3(BJ) relaxations and vibrations, in the DFT code (3 atoms): 7 s on 4 vCPUs (AMD EPYC).", "single points in four functionals, with PBE0's charges and bond orders, in the DFT code (3 atoms): 13 s on 4 vCPUs (AMD EPYC).", "PBE0-D3(BJ) relaxations and vibrations, in the DFT code (41 atoms): 853 s on 16 vCPUs (AMD EPYC).", "single points in four functionals, with PBE0's charges and bond orders, in the DFT code (41 atoms): 388 s on 16 vCPUs (AMD EPYC).", "PBE0-D3(BJ) relaxations and vibrations, in the DFT code (20 atoms): 37 s on 8 vCPUs (AMD EPYC).", "single points in four functionals, with PBE0's charges and bond orders, in the DFT code (20 atoms): 79 s on 8 vCPUs (AMD EPYC).", "search for the saddle point, with the learned potential OrbMol-v2 (61 atoms): 1,719 s on 4 vCPUs (Intel Xeon).", "PBE0-D3(BJ) saddle search and vibrations, in the DFT code (61 atoms): 1,557 s on 32 vCPUs (Intel Xeon)."]}